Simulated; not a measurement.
{"formula": "K2CeYO4", "space_group": "P2/m", "property": "band gap", "method": {"name": "HSE06, without phonons or spin–orbit coupling", "program": "dft", "known_error": "We have no test on such magnets, and in our tests on 44 magnetic insulators of 3d metals HSE06 missed the measured gap by 0.7 eV on average."}, "notes": ["Whether the gap is direct is judged in the zone of the magnetic cell, which is twice as large as the crystal's primitive cell and folds its bands.", "The remaining notes are on the crystal's structure and ground state.", "r²SCAN+U can choose the wrong magnetic order, or give one to a crystal that really has none."], "structure": {"cell": {"a": 6.171, "b": 3.555, "c": 6.535, "beta": 108.28}, "sites": [["K", "1a", 0, 0, 0], ["K", "1e", 0.5, 0.5, 0], ["Ce", "1f", 0, 0.5, 0.5], ["Y", "1g", 0.5, 0, 0.5], ["O", "2m", 0.2416, 0, 0.6903], ["O", "2n", 0.2803, 0.5, 0.3122]], "relaxed_in": "r²SCAN+U (U = 1 eV on Ce)", "starting_structure": "a calculated one from the Alexandria database"}, "values": {"band_gap_eV": 2.73, "gap_type": "direct", "least_direct_gap_eV": 2.73, "sizes_of_the_largest_moments_within_atomic_spheres_μB": {"Ce": 0.93}}, "ground_state": {"method": "r²SCAN+U", "program": "dft", "energy_above_hull_meV_per_atom": 12, "band_gap_eV": 1.25, "magnetic_order": "antiferromagnetic"}, "run_times": {"this_property": ["HSE06 single point with band energies (16 atoms, 30 k-points, bands at 4 k-points, spin-polarised): 5.2 min on 16 vCPUs (Intel Xeon)."]}}